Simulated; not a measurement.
{"material": "amorphous SiO₂/largely crystalline HfO₂ with an oxide layer of 50% Ce and 50% Sr", "family": "dipole layers between amorphous silica and largely crystalline hafnia", "design": {"dopant": "Sr", "codopant": "Ce", "share": 50}, "added_cations_1e14_per_cm2": {"Ce": 3.63, "Sr": 3.63}, "method": "Learned potentials made this structure. NEP89 quenched the two films, and PET-MAD relaxed them, and then, with every mass set to 25 u, melted the middle of the stack at 5000 K, held it at 3200 K for 4.5 ps, cooled it to 1400 K in 9 ps and then to 100 K, and relaxed it. r²SCAN at 500 eV (PAW, Γ point, dipole correction) then relaxed it for up to 12 steps, towards 0.12 eV/Å. Atoms tagged 0 stayed where the potentials put them, and those tagged 2 moved as one body. The undoped stacks' and crystalline oxides' values were calculated beforehand in the DFT code, with the same PAW files. A threshold shift is the vacuum step of a blank, which is the same stack with a layer of HfO₂, less this stack's.", "check_against_measurements": "This method missed its check: for six elements, differences between mean shifts were 0.32 V off, where 0.25 was allowed and predicting no change gives 0.44. That supports a large change's direction, and not its size. The other quantities are unchecked. No measured shift was compared for Ce. Measured with Sr alone, in other stacks: the most negative of five caps of unknown dose (Kirsch et al., Applied Physics Letters, 2008), whose shifts were 0.25 to 0.6 V in size (Sivasubramani et al., VLSI Symposium 2007).", "limits": "There is no silicon channel, gate metal or fixed charge, and the layer was put at the interface by hand. The potentials have no explicit long-range electrostatics. PET-MAD's energies favour large dipoles more than r²SCAN's do, so it probably exaggerates differences between layers. The slab's free faces can set its gap. The melt's height is fixed by an assumed volume for each oxide, which the added thickness mostly repeats.", "note": "This is one small glass. Its step scatters from glass to glass by 0.6 to 1.2 V, depending on the layer, so only the mean of many is a prediction. A state's shares are as the DFT code divides it among the atoms, and another division would give other shares.", "zero_of_the_shifts": "The blank only adds HfO₂ to HfO₂, which should shift nothing, yet its vacuum step lies 0.26 ± 0.05 V from that of the stack with no layer, for an unknown cause. So the zero of these shifts is unsure by about that much, and those from the blank were mostly more negative than the measured ones.", "threshold_shift_of_all_cells_V": {"mean": -0.709, "standard_error": 0.071, "cells": 123, "mean_from_the_stack_with_no_layer": -0.44}, "r2SCAN": {"vacuum_step_hafnia_less_silica_eV": -1.683, "slab_gap_eV": 1.34, "highest_filled_state_shares": {"O": 0.94, "Si": 0.03, "Hf": 0.01, "Sr": 0.01, "Ce": 0.01}, "lowest_empty_state_shares": {"O": 0.04, "Si": 0.0, "Hf": 0.0, "Sr": 0.0, "Ce": 0.96}, "threshold_shift_V": 0.344, "largest_force_left_eV_per_angstrom": 0.678, "dopants": {"Ce": {"effective_coordination_number": 5.11, "oxygen_bond_angstrom": 2.256, "share_of_its_oxygens_on_Si": 0.33, "share_of_its_oxygens_on_Hf": 0.67}, "Sr": {"effective_coordination_number": 5.36, "oxygen_bond_angstrom": 2.562, "share_of_its_oxygens_on_Si": 0.67, "share_of_its_oxygens_on_Hf": 0.38}}, "Si_O_Si_bridges": 41, "oxygens_on_one_Si": 14, "O_O_bonds": 0}, "structure_from_the_learned_potentials": {"cell_angstrom": [10.5, 10.5, 30.0], "elements": "O Si O O O O Si O O O Si O O O Si O O Si O Si O Si O O O Si O Si Si O Si Si O O O O Si O O O O O Si O O O O O Si Si Si Si O O O O O O O O Si O O Si Si Si O O Si O Si O Hf O O O Hf Hf Hf O O O Hf Hf O O O Hf Hf O O Hf O O O O Hf O O Hf Hf Hf O O O O O O Hf O Hf O O O O O Hf O Hf Hf O Hf O Hf O O O O O O Hf O Hf O O O O O Hf Hf O O O O Sr O O O Sr O Ce Sr O O Ce O Ce O O O Sr O O Ce", "tags": "10101111011001011011101010001011110111000010000100101010010000010110110022222221112212211212111112211222112221112121212121212121221122121211121111111111111111111111", "positions_angstrom": [[8.796, 9.119, 14.508], [9.276, 6.598, 9.149], [1.243, 9.381, 10.617], [2.996, 5.014, 5.432], [8.143, 2.058, 11.352], [8.259, 4.453, 12.318], [0.618, 5.134, 14.277], [2.035, 1.382, 13.102], [1.563, 6.036, 7.163], [8.953, 6.276, 10.673], [3.573, 0.778, 12.849], [9.256, 2.443, 7.716], [2.486, 1.594, 9.156], [10.079, 10.322, 12.592], [8.118, 1.306, 7.605], [9.14, 10.241, 10.202], [3.285, 7.584, 10.697], [5.619, 5.34, 8.703], [3.382, 9.874, 11.972], [2.878, 9.174, 10.606], [10.218, 2.719, 12.891], [3.418, 9.474, 7.686], [4.48, 1.867, 12.181], [8.483, 7.932, 8.631], [4.097, 0.193, 14.269], [4.455, 5.193, 6.135], [5.246, 6.572, 5.772], [1.819, 4.564, 6.499], [10.244, 9.94, 14.205], [4.248, 5.209, 7.793], [6.801, 2.647, 15.271], [1.384, 2.489, 9.962], [9.917, 4.675, 15.215], [1.693, 3.922, 13.87], [0.328, 7.123, 9.095], [0.007, 5.805, 12.881], [0.028, 10.385, 11.04], [1.858, 3.312, 11.283], [0.644, 3.569, 9.004], [4.739, 2.2, 7.849], [10.146, 8.079, 6.721], [4.772, 8.794, 7.11], [8.997, 5.92, 12.254], [6.522, 4.073, 8.184], [7.016, 1.912, 6.571], [3.622, 9.763, 9.289], [6.17, 6.789, 8.231], [6.935, 10.251, 11.505], [5.922, 2.996, 7.093], [5.887, 7.631, 6.857], [7.814, 0.68, 10.511], [8.675, 8.676, 7.205], [5.453, 3.53, 15.025], [8.685, 10.321, 7.254], [0.422, 1.387, 10.603], [0.257, 4.085, 6.396], [2.465, 3.141, 7.021], [6.4, 1.101, 15.607], [2.119, 8.528, 7.539], [7.323, 1.287, 9.02], [10.026, 3.853, 7.85], [3.101, 0.407, 6.953], [5.366, 3.873, 5.833], [4.491, 6.661, 11.358], [0.922, 7.451, 7.602], [8.65, 2.9, 12.633], [7.706, 2.578, 13.907], [9.201, 5.213, 8.25], [1.348, 2.793, 12.752], [5.241, 5.538, 10.286], [3.167, 1.871, 7.701], [7.318, 8.254, 6.367], [9.761, 2.443, 23.038], [8.406, 9.447, 24.499], [3.156, 5.943, 24.509], [8.406, 5.943, 24.5], [9.774, 5.942, 23.032], [7.104, 4.19, 24.138], [9.774, 9.444, 23.03], [9.516, 5.796, 20.887], [5.912, 3.975, 19.702], [8.475, 8.089, 18.187], [1.859, 7.693, 24.139], [7.111, 7.694, 24.13], [3.555, 4.49, 18.193], [8.348, 0.707, 22.549], [5.956, 2.445, 24.567], [0.248, 4.242, 19.987], [5.331, 7.635, 19.852], [3.098, 4.186, 22.558], [5.352, 1.629, 17.973], [1.851, 0.695, 24.146], [7.032, 1.364, 20.088], [0.348, 4.48, 18.113], [4.21, 2.229, 20.881], [8.548, 1.124, 18.101], [5.041, 8.134, 16.86], [0.704, 2.443, 24.568], [5.627, 4.191, 22.754], [2.136, 1.008, 20.65], [3.592, 4.177, 20.147], [4.522, 5.944, 23.036], [0.378, 4.191, 22.756], [5.966, 5.948, 24.558], [0.5, 0.712, 19.308], [3.646, 9.678, 16.746], [3.11, 7.695, 22.554], [5.626, 0.697, 22.754], [4.509, 2.445, 23.045], [8.473, 3.924, 19.322], [5.208, 0.481, 19.729], [4.397, 6.032, 20.904], [5.967, 9.442, 24.56], [6.497, 8.752, 15.679], [5.636, 7.695, 22.742], [3.288, 7.885, 19.076], [7.104, 0.696, 24.137], [9.838, 2.486, 20.965], [4.521, 9.445, 23.038], [4.368, 0.972, 16.116], [3.147, 2.446, 24.527], [2.141, 7.492, 20.61], [8.348, 4.184, 22.55], [7.011, 2.688, 18.428], [0.714, 5.947, 24.563], [4.796, 9.395, 20.966], [3.155, 9.446, 24.51], [1.769, 9.474, 20.797], [0.378, 0.698, 22.755], [3.096, 0.707, 22.559], [7.423, 4.805, 20.694], [7.614, 3.226, 16.558], [1.853, 4.19, 24.145], [8.398, 2.445, 24.518], [5.798, 9.349, 18.618], [0.388, 7.694, 22.746], [7.144, 6.744, 20.35], [8.361, 7.696, 22.545], [9.077, 0.862, 20.098], [9.037, 7.708, 20.026], [9.301, 9.502, 20.85], [0.714, 9.441, 24.561], [3.217, 0.488, 19.119], [0.466, 7.587, 19.39], [2.867, 7.806, 13.911], [3.083, 2.464, 16.172], [8.09, 7.01, 12.994], [5.566, 7.71, 11.992], [10.283, 6.51, 16.9], [1.02, 9.05, 14.402], [3.565, 4.61, 16.128], [5.45, 3.882, 12.485], [5.571, 6.764, 18.141], [1.856, 2.982, 20.189], [6.99, 8.806, 13.134], [1.835, 5.473, 20.49], [1.658, 9.528, 18.195], [4.186, 6.706, 15.743], [9.915, 0.622, 15.298], [0.073, 9.129, 17.08], [10.205, 2.684, 16.538], [1.61, 6.054, 15.176], [3.927, 5.772, 12.542], [8.329, 9.782, 16.637]]}, "structure_after_r2SCAN": {"cell_angstrom": [10.5, 10.5, 30.0], "elements": "O Si O O O O Si O O O Si O O O Si O O Si O Si O Si O O O Si O Si Si O Si Si O O O O Si O O O O O Si O O O O O Si Si Si Si O O O O O O O O Si O O Si Si Si O O Si O Si O Hf O O O Hf Hf Hf O O O Hf Hf O O O Hf Hf O O Hf O O O O Hf O O Hf Hf Hf O O O O O O Hf O Hf O O O O O Hf O Hf Hf O Hf O Hf O O O O O O Hf O Hf O O O O O Hf Hf O O O O Sr O O O Sr O Ce Sr O O Ce O Ce O O O Sr O O Ce", "tags": "10101111011001011011101010001011110111000010000100101010010000010110110022222221112212211212111112211222112221112121212121212121221122121211121111111111111111111111", "positions_angstrom": [[9.192, 8.876, 14.738], [9.276, 6.598, 9.149], [1.313, 9.324, 10.613], [2.996, 5.014, 5.432], [8.423, 2.088, 11.12], [8.381, 4.436, 12.212], [0.777, 5.271, 14.028], [2.123, 1.429, 13.06], [1.563, 6.036, 7.163], [8.883, 6.344, 10.653], [3.664, 0.896, 12.691], [9.256, 2.443, 7.716], [2.486, 1.594, 9.156], [10.063, 10.061, 12.537], [8.118, 1.306, 7.605], [9.24, 10.237, 10.101], [3.382, 7.585, 10.788], [5.619, 5.34, 8.703], [3.457, 9.913, 11.966], [2.946, 9.159, 10.624], [10.303, 2.718, 12.923], [3.418, 9.474, 7.686], [4.402, 1.966, 11.829], [8.483, 7.932, 8.631], [4.354, 0.545, 14.107], [4.455, 5.193, 6.135], [5.246, 6.572, 5.772], [1.819, 4.564, 6.499], [10.416, 9.879, 14.162], [4.248, 5.209, 7.793], [7.04, 2.442, 15.035], [1.395, 2.488, 9.962], [10.078, 4.912, 15.011], [1.788, 3.941, 13.841], [0.328, 7.123, 9.095], [0.172, 5.772, 12.585], [0.088, 10.315, 11.007], [1.856, 3.389, 11.24], [0.644, 3.569, 9.004], [4.739, 2.2, 7.849], [10.146, 8.079, 6.721], [4.772, 8.794, 7.11], [9.093, 5.904, 12.184], [6.522, 4.073, 8.184], [7.016, 1.912, 6.571], [3.622, 9.763, 9.289], [6.17, 6.789, 8.231], [7.057, 10.343, 11.503], [5.922, 2.996, 7.093], [5.887, 7.631, 6.857], [7.921, 0.681, 10.445], [8.675, 8.676, 7.205], [5.487, 2.988, 14.965], [8.685, 10.321, 7.254], [0.546, 1.34, 10.713], [0.257, 4.085, 6.396], [2.465, 3.141, 7.021], [6.874, 0.878, 15.473], [2.119, 8.528, 7.539], [7.323, 1.287, 9.02], [10.026, 3.853, 7.85], [3.101, 0.407, 6.953], [5.366, 3.873, 5.833], [4.628, 6.664, 11.393], [0.922, 7.451, 7.602], [8.775, 2.881, 12.459], [7.652, 2.443, 13.534], [9.201, 5.213, 8.25], [1.426, 2.822, 12.701], [5.285, 5.527, 10.29], [3.167, 1.871, 7.701], [7.318, 8.254, 6.367], [10.587, 2.742, 22.57], [9.232, 9.746, 24.031], [3.981, 6.242, 24.041], [9.231, 6.241, 24.032], [10.6, 6.241, 22.564], [7.93, 4.489, 23.67], [10.599, 9.743, 22.562], [10.377, 6.009, 20.396], [6.733, 4.285, 19.371], [8.971, 8.301, 18.044], [2.685, 7.991, 23.671], [7.936, 7.992, 23.662], [4.322, 4.608, 17.879], [9.173, 1.006, 22.08], [6.782, 2.744, 24.099], [1.127, 4.535, 19.354], [6.282, 7.876, 19.399], [3.923, 4.484, 22.09], [5.975, 1.98, 17.604], [2.677, 0.994, 23.678], [7.709, 1.653, 19.68], [1.397, 4.756, 17.429], [4.984, 2.499, 20.433], [9.192, 1.46, 17.749], [5.233, 8.165, 16.605], [1.529, 2.742, 24.1], [6.452, 4.49, 22.286], [2.902, 1.278, 20.194], [4.416, 4.446, 19.802], [5.347, 6.242, 22.568], [1.204, 4.489, 22.288], [6.792, 6.247, 24.09], [1.201, 1.096, 18.963], [3.938, 9.82, 16.389], [3.936, 7.994, 22.086], [6.451, 0.996, 22.286], [5.335, 2.743, 22.577], [9.287, 4.314, 18.587], [5.917, 0.741, 19.266], [5.126, 6.406, 20.427], [6.793, 9.74, 24.092], [6.447, 8.7, 15.098], [6.462, 7.994, 22.274], [4.146, 8.145, 18.542], [7.93, 0.995, 23.669], [10.464, 2.912, 20.469], [5.347, 9.744, 22.57], [4.615, 1.246, 15.941], [3.973, 2.745, 24.059], [3.064, 7.762, 20.108], [9.174, 4.483, 22.082], [7.652, 2.992, 18.013], [1.54, 6.246, 24.095], [5.602, 9.629, 20.487], [3.981, 9.745, 24.042], [2.558, 9.722, 20.285], [1.203, 0.996, 22.287], [3.922, 1.006, 22.091], [8.387, 5.002, 20.2], [7.968, 3.284, 16.052], [2.678, 4.489, 23.677], [9.224, 2.744, 24.05], [6.525, 9.679, 18.056], [1.214, 7.993, 22.277], [7.953, 6.906, 20.077], [9.187, 7.994, 22.077], [9.779, 1.184, 19.722], [9.856, 7.973, 19.722], [10.118, 9.813, 20.421], [1.539, 9.739, 24.093], [3.929, 0.787, 18.627], [1.242, 7.844, 18.943], [3.192, 7.995, 13.829], [3.039, 2.458, 16.167], [8.288, 6.946, 13.07], [5.727, 7.725, 11.945], [10.42, 6.904, 16.407], [1.334, 9.258, 14.382], [3.363, 4.677, 16.06], [5.563, 3.816, 12.384], [6.412, 7.014, 17.703], [2.604, 3.271, 19.803], [7.221, 8.794, 13.094], [2.617, 5.762, 19.958], [2.102, 9.811, 17.816], [4.203, 6.725, 15.774], [9.92, 0.707, 14.99], [0.329, 9.653, 16.982], [10.629, 2.782, 16.071], [1.758, 6.28, 14.809], [4.129, 5.778, 12.615], [8.502, 10.05, 16.512]]}, "run_times": ["melt and quench of 2 cells with the learned potential PET-MAD, 64 runs (164 atoms): 2,319 to 6,924 s each on 4 vCPUs (AMD EPYC, Intel Xeon).", "r²SCAN relaxation, 128 runs (164 atoms): 512 to 8,379 s each on 16 vCPUs (AMD EPYC, Intel Xeon).", "HSE06 single point, 4 runs (164 atoms): 915 to 1,430 s each on 16 vCPUs (Intel Xeon)."]}